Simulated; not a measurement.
{"formula": "CoNb3S6", "space_group": "P6_322", "property": "surface energy and work function", "of": {"face": "(0 0 0 1)", "termination": "half a plane of Co, with 3 S at 1.44 Å beneath it as cut"}, "method": {"name": "r²SCAN on a slab", "program": "dft", "known_error": "In our r²SCAN tests on four faces of Fe and Ni, work functions were 0.25 to 1.0 eV too low, and Fe's mean surface energy matched measurement; other magnets' are untested."}, "notes": ["The slab was started in the crystal's magnetic order, and no other was tried at the face.", "The surface stress is rough: in our test on one face of a metal, it went from 0.8 to 1.9 N/m with the mesh and the thickness.", "The moments are sizes, for each element's outermost atoms, however deep those lie. Each is within a sphere whose radius is about 0.4 of its atom's shortest bond, so a change in that bond at the face changes the value by that alone.", "The cut leaves half of one plane on each side, and a face that ends in a whole plane can have very different values.", "The cut breaks 10.3 Co–S (2.40 to 2.41 Å) and 3.4 Co–Nb (3.02 Å) bonds per nm², for the two new faces together.", "The slab is bare and stoichiometric. A learned potential (PET-OMat) chose its cut and starting positions, from which r²SCAN relaxed it. A reconstruction may have been missed, and no other thickness was tried.", "The remaining notes are on the crystal's structure and ground state.", "Without a U, r²SCAN can turn an insulating sulfide or selenide with moments into a metal, as r²SCAN did GaV₄S₈ in our tests, though most such metals had no gap in HSE06 either.", "r²SCAN can give a metal moments that are too large, or that the real one lacks, and can choose the wrong order."], "caution": "The crystal's structure or ground state is in some doubt; see the notes after the results.", "structure": {"cell": {"a": 5.802, "c": 11.982}, "sites": [["Co", "2c", "1/3", "2/3", 0.25], ["Nb", "2a", 0, 0, 0], ["Nb", "4f", "1/3", "2/3", 0.5019], ["S", "12i", 0.0015, 0.3336, 0.3701]], "relaxed_in": "r²SCAN", "starting_structure": "a calculated one from the Materials Project", "slab": {"atoms": 40, "thickness_A": 12.0, "surface_cell": {"a": 5.8, "b": 10.05, "gamma": 90.0}}}, "values": {"surface_energy_J_per_m2": 0.58, "work_function_eV": 4.66, "tensile_surface_stress_averaged_over_directions_N_per_m": -0.3, "outer_atoms_move_out_from_slab_middle_A": {"Co": -0.38}, "moment_within_spheres_of_topmost_atoms_μB": {"Co": 1.9}, "their_moment_within_spheres_in_the_crystal_μB": {"Co": 2.09}}, "ground_state": {"method": "r²SCAN", "program": "dft", "energy_above_hull_meV_per_atom": 0, "magnetic_order": "antiferromagnetic"}, "notes_on_the_results": {"notes": ["Another cut of this face gives 0.64 J/m², as the mean of its two sides.", "The remaining notes are on the crystal's structure and ground state.", "In its magnetic order, a distortion shifts atoms by up to 0.01 Å, which is averaged out in the structure that is given."]}, "run_times": {"this_property": ["The learned potential PET-OMat, first guess at the structure, which DFT may not use (40 atoms): 12 s on 4 vCPUs (AMD EPYC).", "The learned potential PET-OMat, screening and relaxations of candidate slabs, 5 runs: from 10 s (at most 96 atoms) to 4.0 min (at most 152 atoms, 3 faces) on 16 vCPUs, summing to 10 min.", "r²SCAN relaxation in a fixed cell, 4 runs (28 k-points, spin-polarised, cell with vacuum): from 2.0 min (40 atoms, 4 steps) to 12 min (80 atoms, 11 steps) on 16 vCPUs (AMD EPYC), summing to 25 min.", "r²SCAN relaxation in a fixed cell, 2 runs (120 atoms, 12 k-points, spin-polarised, cell with vacuum): 8.0 min (7 steps) and 41 min (23 steps) on 32 vCPUs (AMD EPYC).", "r²SCAN single point, 7 runs (spin-polarised): from 2.2 min (40 atoms, 60 k-points, cell with vacuum) to 11 min (80 atoms, 50 k-points, cell with vacuum) on 16 vCPUs (AMD EPYC), summing to 35 min.", "r²SCAN single point, 2 runs (120 atoms, 25 k-points, spin-polarised, cell with vacuum): 8.4 to 9.2 min each on 32 vCPUs (AMD EPYC).", "Together these used 54 vCPU-hours.", "These runs were for 6 cuts of its faces together."]}}